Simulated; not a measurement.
{"step": "H2O* + Cl* → HCl* + OH*", "face": "Co(0001)", "about": "Part of a network of reactions for the thermal atomic layer deposition of Co on itself. The slab was cut from the crystal at rev-vdW-DF2's lattice (a = 2.478, c = 4.003 Å), and is 6.0 Å thick, with its lowest 50% of atoms held. It's a magnet in rev-vdW-DF2, with up to 1.7 μB on an atom, and the learned potentials that proposed its structures take no spin. In rev-vdW-DF2's tests of this slab with Cl, CO and an adatom, a finer k-mesh than the energies' moved an energy of adsorption by up to 0.02 eV (1.2%), a wider cell (where the site was the same) by 0.01 eV (0.7%), and more held layers by 0.02 eV (0.9%), where the percentages are of those energies' mean size. r²SCAN+rVV10 makes the clean slab a stronger magnet than rev-vdW-DF2 does (1.80 μB an atom against 1.67), and can stand apart on it: counted from CH₄ and H₂, it puts a C atom 0.67 eV higher, against at most 0.13 on the pure metals without spin.", "method": "Plane-wave PAW DFT in our DFT code. rev-vdW-DF2 made the structures and vibrations, from starts that learned potentials proposed, and r²SCAN+rVV10, optB88-vdW and RPBE are single points on those structures. optB88-vdW is close kin to rev-vdW-DF2, so their agreement shows little, and RPBE has no dispersion, so it binds large fragments too weakly. A star marks what is adsorbed. Each fragment is alone in its cell on a clean face, where a film that grows is crowded and rough. Energies are electronic, with no zero-point energy unless they say so. The slab is Co64, with its lowest 32 atoms held, in a cell of 0.85 nm² by 22.5 Å, with a dipole correction. Its k-mesh is 2×2 shifted for structures and 3×3 shifted for energies, which are extrapolated from a Gaussian smearing of 0.2 eV. Each energy had a search for lower electronic states. rev-vdW-DF2's also tested for a magnet, and the other methods have spin only where it found one. Wavenumbers are with the slab held still, so by the reduced mass the stretch of a bond to one of its atoms is too low, by up to about half where that atom is much the lighter. Reactants and products are each at their lowest found, and apart, from runs that aren't among those timed here. Atoms count as bonded within 1.22 times the sum of their covalent radii plus 0.1 Å, and hollows of different stacking aren't told apart.", "search": "The learned potential PET-MAD began 36 scans and 80 guesses with the bonds half made, and refined the lowest, which it also tried at 24 other places. Another learned potential climbed from 32 copies of the lowest tops. DFT tried 3 of the lowest paths, and a lower one may exist. Moves between sites and conformers are taken to be faster than the step. One calculator jumped between all these structures, which is the likely cause of any warning on its trajectory's energy.", "known_errors": ["Against 15 barriers of small molecules on Ru, Rh, Ir and NiAl, derived from measurements (three are those of functionals that match molecular beams, one of them RPBE), the mean absolute error was 0.41 eV (46% of the mean size) in rev-vdW-DF2, 0.50 (55%) in r²SCAN+rVV10, 0.35 (39%) in optB88-vdW and 0.16 (18%) in RPBE. On average rev-vdW-DF2 put the 7 from the gas 0.56 eV (77%) too low, the 5 splittings on the surface 0.29 eV (31%) too low and the 3 recombinations 0.28 eV (22%) too high. In rev-vdW-DF2, 29 differences between them of over 0.2 eV (0.87 on average) were 58% off, and 86% had the right sign. So rev-vdW-DF2 missed our pass mark (0.2 eV and 25%, with differences under 50% off and 85% right in sign). RPBE met it. Trends between faces are barely tested. No measured case had a halogen, a precursor or a large ligand, or was on Mo or a silicide.", "A random 162 steps were searched again on PET-MAD alone, about three times as hard and from another seed. In rev-vdW-DF2 its top was over 0.1 eV lower (about 14% of a typical barrier) in 24, and that much higher in 11. Only 10 of the lower ones were converged saddles that lead to the products, and those were at most 0.5 eV lower.", "As a test of the program alone, VASP made r²SCAN+rVV10 single points on the same structures for 1099 steps of smaller fragments without spin. Its barriers differed from our DFT code's by a mean 0.004 eV (0.6% of their mean size), and by at most 0.03."], "outcome": "The top is a saddle that was converged on DFT's forces, with a negative curvature along its mode. DFT relaxations from its two sides gave the structures before and after it. Those could stop at 0.05 eV/Å, so either may be a shelf and no true minimum.", "top_above_the_reactants_eV": {"rev-vdW-DF2": 1.22, "r²SCAN+rVV10": 1.2, "optB88-vdW": 1.17, "RPBE": 1.19, "range": "0.05 eV, 4% of their mean size (0.05 eV without RPBE)"}, "reaction_energy_eV": {"rev-vdW-DF2": 1.15, "r²SCAN+rVV10": 1.14, "optB88-vdW": 1.11, "RPBE": 1.17, "range": "0.06 eV, 5% of their mean size (0.04 eV without RPBE)", "signs": "agree"}, "rates": {"about": "By transition-state theory, at kT/h over the highest in free energy of the top and the two sides, with no tunnelling, diffusion or count of equivalent paths. Where two fragments meet, a constant is per site, and is to be multiplied by both coverages. The adsorbate's atoms vibrate harmonically on a rigid slab, with imaginary modes and those under 50 cm⁻¹ raised to that, which understates the entropy of what is loosely bound.", "°C": [200, 300, 400], "forward": {"rev-vdW-DF2_zero_point_change_to_the_top_eV": -0.13, "rev-vdW-DF2_prefactor_over_the_top_at_300_°C_per_s": "1.0e+13", "log10_rate_constant_per_s": {"rev-vdW-DF2": [1.3, 3.4, 4.9], "r²SCAN+rVV10": [1.5, 3.6, 5.0], "optB88-vdW": [1.9, 3.9, 5.3], "RPBE": [1.7, 3.7, 5.2], "range": [0.6, 0.5, 0.4], "range_without_RPBE": [0.6, 0.5, 0.4]}}, "backward": {"rev-vdW-DF2_zero_point_change_to_the_top_eV": -0.02, "rev-vdW-DF2_prefactor_over_the_top_at_300_°C_per_s": "3.7e+12", "log10_rate_constant_per_s": {"rev-vdW-DF2": [12.0, 12.1, 12.2], "r²SCAN+rVV10": [12.1, 12.2, 12.2], "optB88-vdW": [12.1, 12.2, 12.3], "RPBE": [12.6, 12.6, 12.6], "range": [0.6, 0.5, 0.4], "range_without_RPBE": [0.1, 0.1, 0.1]}}}, "in_rev-vdW-DF2": {"apart": {"H2O*": "O to 1 Co", "Cl*": "Cl to 3 Co", "HCl*": "Cl to 1 Co", "OH*": "O to 3 Co"}, "along_the_path": {"before": {"eV_against_the_top_on_the_structures_mesh": -1.25, "parting_O1–H3_Å": 0.98, "forming_H3–Cl4_Å": 2.76, "bonded": "O to 1 Co; Cl to 3 Co"}, "top": {"eV_against_the_top_on_the_structures_mesh": 0.0, "parting_O1–H3_Å": 2.09, "forming_H3–Cl4_Å": 1.31, "bonded": "O to 3 Co"}, "after": {"eV_against_the_top_on_the_structures_mesh": -0.17, "parting_O1–H3_Å": 2.96, "forming_H3–Cl4_Å": 1.33, "bonded": "O to 3 Co"}}, "at_the_top": {"bonds_to_the_slab_Å": {"O1–Co(s)": [2.02, 2.03, 2.04]}, "own_bonds_Å": {"O1–H2": 0.97, "H3–Cl4": 1.31}, "bader_charge_e": -0.61, "bader_charges_e": {"O1": -1.17, "H2": 0.58, "H3": 0.3, "Cl4": -0.32}, "work_function_eV": {"clean": 5.21, "with_it": 4.79}, "d_band_centre_of_the_bonded_atoms_when_clean_eV": -1.39, "moment_of_the_cell_μB": {"clean": 106.89, "with_it": 106.98}, "largest_move_of_a_slab_atom_Å": 0.1, "wavenumbers_cm-1": "216i 29 37 68 196 231 259 390 482 567 2579 3615", "structure_Å": "O1 0.00 0.00 1.44; H2 -0.25 -0.24 2.35; H3 1.41 1.24 2.37; Cl4 2.47 1.61 3.04; Co(s) -1.29 -0.72 0.05; Co(s) 1.27 -0.74 0.07; Co(s) -0.03 1.50 0.06"}}, "run_times": ["a search for a fragment's poses with the learned potential PET-MAD (67 atoms): 119 s on 16 vCPUs (AMD EPYC).", "a search for a step's saddles with the learned potential PET-MAD (68 atoms): 4,121 s on 16 vCPUs (AMD EPYC).", "rev-vdW-DF2 search for a saddle and its ends in our DFT code, with the learned potential PET-MAD choosing the steps, 2 runs (68 atoms): 608 to 1,711 s each on 16 vCPUs (AMD EPYC).", "rev-vdW-DF2 relaxation of a slab in our DFT code (64 atoms): 82 s on 16 vCPUs (Intel Xeon).", "rev-vdW-DF2 single point on a slab in our DFT code, with a search for lower electronic states, 3 runs (64 to 68 atoms): 138 to 297 s each on 16 vCPUs (Intel Xeon).", "r²SCAN+rVV10 single point on a slab in our DFT code, with a search for lower electronic states, 2 runs (64 to 68 atoms): 241 to 589 s each on 16 vCPUs (AMD EPYC, Intel Xeon).", "optB88-vdW single point on a slab in our DFT code, with a search for lower electronic states, 2 runs (64 to 68 atoms): 277 to 338 s each on 16 vCPUs (Intel Xeon).", "RPBE single point on a slab in our DFT code, with a search for lower electronic states, 2 runs (64 to 68 atoms): 124 to 187 s each on 16 vCPUs (AMD EPYC, Intel Xeon).", "searches for saddles and their ends with a learned potential, and not DFT (68 atoms): 30 s on one shared H100.", "rev-vdW-DF2 force constants of an adsorbate by finite differences in our DFT code (68 atoms): 544 s on 16 vCPUs (AMD EPYC)."]}